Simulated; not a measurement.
{"formula": "ThVO4F", "space_group": "C2/m", "property": "relaxed structure and formation energy", "method": {"name": "r²SCAN", "program": "our DFT code", "known_error": "On oxides and halides in our tests, it missed measured formation enthalpies by 0.07 eV per atom and volumes by 1% on average. Its competing phases and elements may have used any of our builds. Put on one zero, their energies agreed within 0.13 meV per atom in nine of ten, but about one magnetic run in fifty ended in another state."}, "notes": ["A learned potential took the relaxation's first steps, and DFT finished it. No distortion of lower symmetry was looked for, except any that an order of spins or orbitals brings, so the crystal may be unstable against one.", "The values with spin–orbit coupling rest on a further run, with no atom moved. All the others leave it out. In our tests on ThN and ThTe, the coupling raised the formation energy by 0.01 eV per atom in our DFT code, but by 0.06 and 0.03 in VASP.", "The hull is built from a list of measured and predicted phases of these elements, in the same method. Most of those were relaxed by a learned potential and then loosely by DFT, which in a few left the potential's cell as it was.", "In our tests the cohesive energies of 22 transition metals missed by 0.4 eV per atom on average, and a compound carries its elements' errors in proportion.", "In our tests the cohesive energies of Th to Cm missed by up to 1 eV per atom.", "A label such as O1 counts that element's sites, in the structure's order.", "The formation energy is relative to fcc Th, bcc V, O₂ molecules and F₂ molecules.", "Our list of phases has no other structure of this formula, so none was compared.", "Thorium has no stable isotope, so this crystal is radioactive.", "In our tests on thirteen oxides of pentavalent V, the gap in r²SCAN was from 13% narrower than the measured one to 30% wider, and more often wider."], "structure": {"cell": {"a": 9.615, "b": 7.318, "c": 6.861, "beta": 107.17}, "sites": [["Th", "4i", 0.2176, 0, 0.1191], ["V", "4i", 0.3498, 0, 0.7196], ["O", "4i", 0.2587, 0, 0.4704], ["O", "4i", 0.4696, 0, 0.2428], ["O", "8j", 0.2003, 0.3197, 0.1498], ["F", "4i", 0.0155, 0, 0.8261]], "relaxed_in": "r²SCAN", "before_relaxation": {"source": "a calculated one from the Alexandria database", "space_group": "C2/m", "cell": {"a": 9.7, "b": 7.378, "c": 6.94, "beta": 107.31}, "sites": [["Th", "4i", 0.2174, 0, 0.1184], ["V", "4i", 0.3493, 0, 0.7189], ["O", "4i", 0.2591, 0, 0.4665], ["O", "4i", 0.4675, 0, 0.2389], ["O", "8j", 0.2023, 0.3183, 0.1504], ["F", "4i", 0.015, 0, 0.8273]]}}, "values": {"formation_energy_eV_per_atom": -3.441, "energy_above_hull_meV_per_atom": 0, "cohesive_energy_eV_per_atom": 6.71, "band_gap_eV": 3.49, "gap_is_direct": false, "least_direct_gap_eV": 3.67, "density_g_per_cm3": 5.27, "volume_Å3_per_atom": 16.47, "magnetic_order": "none", "formation_energy_with_spin_orbit_eV_per_atom": -3.442, "band_gap_with_spin_orbit_eV": 3.49, "least_direct_gap_with_spin_orbit_eV": 3.67, "dimensions_of_bonding": 3, "is_polar": false, "nearest_neighbours_Å": {"V–O": 1.68, "Th–O": 2.32, "Th–F": 2.35}, "neighbours": {"Th": "6 O (2 at 2.32, 2 at 2.36 and 2 at 2.57 Å) and 2 F at 2.35 and 2.38 Å", "V": "4 O (2 at 1.68 and 2 at 1.74 Å) [VO₄ tetrahedron, angles 99 to 113°]", "O1": "1 V at 1.68 Å and 1 Th at 2.32 Å", "O2": "1 V at 1.68 Å and 1 Th at 2.32 Å", "O3": "1 V at 1.74 Å and 2 Th at 2.36 and 2.57 Å", "F": "2 Th at 2.35 and 2.38 Å (116° apart)"}, "shortest_distances_of_other_pairs_Å": {"Th–V": 3.34}, "lowest_mixture_of_other_formulas": [{"formula": "ThV2O7", "space_group": "Pnma", "share_of_atoms": 0.714, "formation_energy_eV_per_atom": -3.035, "structure_is_from": "the Materials Project"}, {"formula": "ThOF2", "space_group": "P6_3/mmc", "share_of_atoms": 0.286, "formation_energy_eV_per_atom": -4.349, "structure_is_from": "our own calculations"}], "energy_above_that_mixture_meV_per_atom": -31}, "notes_on_the_results": {"notes": ["Through its 6 O and 2 F, Th shares edges with 3 Th and 1 V, and corners with 4 V. Through its 4 O, V shares an edge with 1 Th, and corners with 4 Th.", "The relaxed crystal is itself among the listed phases, one from Alexandria.", "No moments survive from a start with parallel spins.", "The band gap is indirect, from Γ to the zone-boundary point k = (0, 0, 0.5). The least direct gap lies at a point near k = (0, 0, 0.2). Here k is in the reciprocal axes of the conventional cell."]}, "run_times": {"relaxation_and_ground_state": ["The learned potential PET-OMat, first guess at the structure, which DFT may not use (14 atoms): 13 s on 4 vCPUs (AMD EPYC).", "Our DFT code, r²SCAN single point, 3 runs (14 atoms): from 6 s (30 k-points) to 22 s (180 k-points) on 4 vCPUs, summing to 47 s.", "Our DFT code, r²SCAN relaxation (14 atoms, 48 k-points, 6 steps): 9 s on 16 vCPUs (AMD EPYC).", "Our DFT code, r²SCAN single point with band energies (14 atoms, 48 k-points, bands at 106 k-points): 8 s on 16 vCPUs (AMD EPYC).", "Our DFT code, r²SCAN single point with band energies, 2 runs (14 atoms, 48 k-points): 9 s (bands at 15 k-points) and 11 s (bands at 30 k-points) on 4 vCPUs (AMD EPYC).", "Our DFT code, r²SCAN+SOC single point with band energies (14 atoms, 30 k-points, bands at 13 k-points): 7 s on 16 vCPUs (AMD EPYC).", "Together these used 12 vCPU-minutes."]}}